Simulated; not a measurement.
{"reaction": "[Ti(H₂O)₇]⁴⁺ + e⁻ ⇌ [Ti(H₂O)₆]³⁺ + H₂O", "what": "Reduction of Ti(IV) with only water's ligands, at a net charge of +4, to Ti(III), with no proton", "about": "An equilibrium in water at 25 °C and infinite dilution, of the sort that decides what wet etches, cleans and polishes dissolve and keep in solution. A complex here has one central atom, and is given in its lowest form found, with whatever number of bound waters that has. Ions and ligands are crossed to fill series, so many of these species would really precipitate, polymerise or react further, or form too slowly to be seen, and none of that is considered.", "series": ["Reduction of M(IV) with only water's ligands, at a net charge of +4, to M(III), with no proton", "Reduction of Ti(IV) with only water's ligands, at a net charge of q, to Ti(III), with no proton"], "method": {"solvent": "There are two models of the water, both inside a continuum. The fuller one gives each solute 12 explicit outer waters, beyond any that are bound to its centre. The other has no outer waters. The continuum has no hydrogen bonds, and hydrates small or highly charged ions too weakly, so without outer waters a reaction that neutralises charge is often too favourable by many powers of ten.", "structures": "The learned potential OrbMol-v2, with a cheap continuum and corrections from DFT, searched the number of bound waters, the donors, the protons' places, the shape and the conformation. The lowest forms were then relaxed in B3LYP-D4 by PySCF, in C-PCM water with SMD's radii, with def2-SVP on H to F, def2-TZVP on heavier atoms (less the main groups' f functions), and diffuse functions on N, chalcogens and halogens. They were ranked by their free energy in ωB97M-V, the main method, less 8 kJ/mol for each bound water, which is our estimate of its gain from outer waters. The lowest was given outer waters, as were any close second and any likely form with one or two more bound waters, which may last only among outer ones. The lowest of those was then taken, by that method and the potential's vibrations, or by DFT's own where those were in doubt. It's used in every method. The model with no outer waters uses the form from which that cluster was begun, which needn't be its own lowest. Except under its clusters, a species is described below as it is with no outer waters.", "outer_waters": "The learned potential searched about 250 arrangements of the outer waters on that form, and B3LYP-D4 relaxed the whole of the likeliest cluster in which the solute keeps its protons and ligands. Its vibrations are from one-sided differences of DFT's forces, less the potential's estimate of their anharmonic error. A solute X has the chemical potential of X(H₂O)₁₂, less that of (H₂O)₁₂ at a twelfth of the liquid's concentration. One minimum so stands for the liquid's many arrangements. Bound waters may come off as it relaxes, which leaves more than 12 outer ones, and those further ones are subtracted at water's own chemical potential. The solute's conformation isn't searched again among the waters, so it may keep an inner hydrogen bond that they would really open. A free ligand, or an ion with only water's ligands, usually has the mean of two or three independent searches. Any CCSD(T) value with outer waters is ωB97M-V's, plus what CCSD(T) changes in the reaction without them, in which each proton is for this counted as H₃O⁺ less H₂O. There is none if a species has another form among the waters.", "free_energies": "All methods share the terms for nuclear motion: a rigid rotor with B3LYP-D4's unscaled harmonic vibrations, from differences of its forces, with Grimme's free-rotor entropy for modes under about 100 cm⁻¹. Small imaginary wavenumbers, which waters' nearly free turns often give, count as real. The terms include the spin's multiplicity and the symmetry number, which for a complex and its clusters is that of its donors on the nearest ideal polyhedron, halved if it's chiral and its ligand isn't. A linear complex has the whole molecule's, if that is larger. Other forms, conformers and orbital degeneracy aren't counted. Solutes are at 1 mol/L, and water is the pure liquid.", "stand_ins": "So it searched again, with a closed-shell element standing in for the centre, for the outer waters of [Ti(H₂O)₇]⁴⁺, and for the outer waters of [Ti(H₂O)₆]³⁺. DFT relaxed both results with the real element, and the second was taken if it was clearly lower or a new form.", "energies": "Final energies are single points by PySCF, in the def2-TZVPD basis with density fitting, in SMD's continuum of water at 25 °C, with SMD18's radii for Br and I and at least 2 Å for each metal. Elements past Kr have def2's scalar-relativistic core potentials, and there is no other relativity, no spin–orbit coupling and no counterpoise correction. The second continuum is C-PCM, with 1.2 times the van der Waals radii (1.32 Å for H, and at least 2.4 Å for metals) and no surface tensions. The values in a vacuum are on the same structures. There most ions with two or more negative charges don't bind their last electrons, which only the basis holds in. Open shells are unrestricted. Several fillings of the centre's open shell were tried where its levels lie close.", "water": "With outer waters, a water molecule's chemical potential is the step from (H₂O)₁₂ to (H₂O)₁₃, by the means of about 16 searches of each. Without them, it's that of one molecule in the continuum, at 55.34 mol/L.", "protons": "With outer waters, the proton's chemical potential is calculated, as the step from (H₂O)₁₂ to H⁺(H₂O)₁₂. Without them it isn't calculated: its hydration free energy is −1112.5 kJ/mol, which Tissandier and colleagues derived from measurements (as given by Kelly, Cramer and Truhlar, J. Phys. Chem. B 111, 408).", "electrons": "The electron is at the standard hydrogen electrode, with H₂ gas at 1 bar calculated in the same method.", "properties": "Charges, spins and Wiberg's bond orders are of ωB97M-V's orbitals in SMD, in intrinsic atomic orbitals that are built on the free atoms' Hartree–Fock orbitals. The frontier levels are that calculation's too, where the lowest empty one is often a diffuse state, and the dipole is about the centre of mass.", "tests": "Of 464 species that were searched again with twice the starts, 13 came out over 14 kJ/mol lower with outer waters, which is 2.5 powers of ten in a constant, and 13 as much higher. The largest fall was 25 kJ/mol. Of 925 searches of outer waters on ions that had several, 1 ended over 25 kJ/mol above their middle one, or the lower of two. Such a stray is left out, but wouldn't be noticed in a complex with a ligand, which nearly always has only one. In 189 reactions with no outer waters, ωB97M-V/def2-QZVPPD was 2.9 kJ/mol from the main method on average (4.2% of their free energies' mean size). In 189 reactions with no outer waters, ωB97M-V by Psi4 was 0.9 kJ/mol from the main method on average (1.3% of their free energies' mean size).", "runs": "The runs below include those on rival forms, whose warnings needn't apply to the forms that are used."}, "results": [{"model": "with 12 outer waters", "equation": "[Ti(H₂O)₇]⁴⁺ + e⁻ ⇌ [Ti(H₂O)₆]³⁺ + H₂O", "known_error": "Against 76 potentials that were measured, or follow from measured constants, ωB97M-V's values with 12 outer waters were 0.20 V off on average (34% of their mean size), with a mean error of +0.12. The other methods' average misses were: PBE0-D3(BJ) 0.19, r²SCAN-D4 0.31, CCSD(T) 0.08 (on 12). Between like-charged cases that differ only in the ion or the ligand, the 104 changes were off by 35% of their measured mean size, and 96% of the 83 of 0.2 V or more had the right sign. Within one oxidation state, the 46 changes were off by 14% of their measured mean size, and 100% of the 35 of 0.2 V or more had the right sign. The check of ωB97M-V, whose marks were 0.3 V, 50% and 85%, was passed. For the 47 with only water's ligands, the mean error was +0.14, with a standard deviation of 0.27. Too few have this case's charges or this ion to give an error for those.", "scatter": "Independent searches of one solute's outer waters scatter by about 6 kJ/mol, which here is a standard deviation of about 0.06 in the value.", "standard potential against the hydrogen electrode, in V": {"ωB97M-V": 1.34, "PBE0-D3(BJ)": 1.33, "r²SCAN-D4": 0.58}, "agreement": "The 3 methods agree in sign, and span 0.76, or 57% of ωB97M-V's value. They share the structures and the model of the water, whose errors aren't in that spread."}, {"model": "with no outer waters", "equation": "[Ti(H₂O)₇]⁴⁺ + e⁻ ⇌ [Ti(H₂O)₆]³⁺ + H₂O", "known_error": "Against 76 potentials that were measured, or follow from measured constants, ωB97M-V's values with no outer waters were 0.47 V off on average (83% of their mean size), with a mean error of +0.43. The other methods' average misses were: PBE0-D3(BJ) 0.36, r²SCAN-D4 0.27, LC-ωPBE-D3(BJ) 0.44, CCSD(T) 0.29 (on 12). Between like-charged cases that differ only in the ion or the ligand, the 104 changes were off by 29% of their measured mean size, and 99% of the 83 of 0.2 V or more had the right sign. Within one oxidation state, the 46 changes were off by 18% of their measured mean size, and 100% of the 35 of 0.2 V or more had the right sign. The check of ωB97M-V, whose marks were 0.3 V, 50% and 85%, was missed. For the 47 with only water's ligands, the mean error was +0.43, with a standard deviation of 0.37. Too few have this case's charges or this ion to give an error for those.", "standard potential against the hydrogen electrode, in V": {"ωB97M-V": 2.55, "PBE0-D3(BJ)": 2.29, "r²SCAN-D4": 1.68, "LC-ωPBE-D3(BJ)": 2.57}, "agreement": "The 4 methods agree in sign, and span 0.89, or 35% of ωB97M-V's value. They share the structures and the model of the water, whose errors aren't in that spread.", "in_another_continuum": {"ωB97M-V in C-PCM": 3.35}}], "free_energy's_parts_kJ_per_mol, with H₂ as the reductant": {"ωB97M-V energy in a vacuum": -479.6, "ωB97M-V SMD solvation": 1425.3, "the protons' cited hydration": -1112.5, "B3LYP-D4 nuclear motion, with spin and symmetry": -79.2, "total with no outer waters": -246.0, "ωB97M-V change to the model with outer waters": 116.3, "total with 12 outer waters": -129.8}, "species": [{"species": "[Ti(H₂O)₇]⁴⁺", "spin": "singlet", "coordination_number": 7, "shape": "capped trigonal prismatic", "bonds_to_the_centre": [{"donor": "H₂O", "B3LYP-D4_lengths_Å": [1.991, 1.993, 2.023, 2.03, 2.052, 2.068, 2.07], "ωB97M-V_bond_orders": [0.56, 0.55, 0.55, 0.54, 0.49, 0.46, 0.48]}], "ωB97M-V_charges_e": {"Ti": 1.71, "H₂O, on average": 0.33}, "most_positive_proton": {"on": "O", "ωB97M-V_charge_e": 0.476, "B3LYP-D4_bond_length_Å": 0.976}, "ωB97M-V_levels_eV": {"highest filled": -13.579, "lowest empty": -2.742}, "ωB97M-V_dipole_D": 1.15, "ωB97M-V_SMD_solvation_energy_kJ_per_mol": -3389.5, "B3LYP-D4_zero_point_energy_kJ_per_mol": 471.2, "symmetry_number": 2, "searched": {"relaxations by the learned potential": 264, "constitutions ranked by DFT": 7, "forms that DFT began to relax": 6}, "other_forms": [{"form": "[Ti(H₂O)₈]⁴⁺", "spin": "singlet", "shape": "square antiprismatic", "donors": {"H₂O": 8}, "free_energy_above_it_with_no_outer_waters_kJ_per_mol": {"ωB97M-V": 6.8, "PBE0-D3(BJ)": 11.6, "r²SCAN-D4": 2.9, "LC-ωPBE-D3(BJ)": 13.3}}], "B3LYP-D4_harmonic_wavenumbers_cm⁻¹": "21 81 118 148 179 195 219 234 240 248 265 277 280 286 295 310 318 333 349 374 383 386 404 421 452 459 477 492 507 534 546 565 712 720 765 779 797 806 820 1569 1571 1580 1581 1588 1604 1622 3651 3655 3656 3660 3663 3673 3686 3733 3738 3740 3745 3754 3757 3762", "B3LYP-D4_atoms_Å": "Ti 0.000 0.000 0.000; O -0.832 -0.125 1.847; O 0.655 1.653 1.024; O 1.730 0.544 -0.998; O 1.207 -1.345 0.835; O 0.205 -1.318 -1.581; O -1.869 -0.733 -0.249; O -0.722 1.378 -1.245; H -1.204 -0.966 2.179; H -0.458 0.364 2.605; H 0.818 2.490 0.548; H 1.378 1.541 1.674; H 2.464 0.975 -0.522; H 2.112 -0.105 -1.618; H 1.143 -1.683 1.748; H 1.995 -1.721 0.399; H -0.158 -1.054 -2.448; H -0.034 -2.252 -1.428; H -2.206 -0.999 -1.126; H -2.617 -0.386 0.275; H -1.669 1.565 -1.393; H -0.174 2.053 -1.688", "forms_compared_with_outer_waters": {"about": "Each is from its own search, and as DFT left it. Their free energies are by ωB97M-V and the learned potential's vibrations, and are unsure by about 10 kJ/mol. ", "forms": [{"form": "[Ti(H₂O)₇]⁴⁺", "spin": "singlet", "shape": "capped trigonal prismatic", "donors": {"H₂O": 7}, "free_energy_kJ_per_mol": 0}, {"form": "[Ti(H₂O)₈]⁴⁺", "spin": "singlet", "shape": "square antiprismatic", "donors": {"H₂O": 8}, "free_energy_kJ_per_mol": 31}]}, "its_clusters_with_outer_waters": [{"hydrogen_bonds_given_to_the_outer_waters": 14, "hydrogen_bonds_taken_from_them": 0, "ωB97M-V_charge_on_them_e": 1.35, "B3LYP-D4_bonds_to_the_centre_Å": {"H₂O": [1.972, 2.012, 2.019, 2.029, 2.054, 2.079, 2.101]}, "ωB97M-V_chemical_potential_less_that_with_no_outer_waters_kJ_per_mol": -179.8}, {"hydrogen_bonds_given_to_the_outer_waters": 12, "hydrogen_bonds_taken_from_them": 0, "ωB97M-V_charge_on_them_e": 1.29, "B3LYP-D4_bonds_to_the_centre_Å": {"H₂O": [1.948, 1.992, 2.004, 2.041, 2.063, 2.076, 2.13]}, "ωB97M-V_chemical_potential_less_that_with_no_outer_waters_kJ_per_mol": -171.7}], "the_first_cluster's_B3LYP-D4_atoms_Å": "Ti 0.000 0.000 0.000; O -0.870 0.146 1.808; O 0.493 1.886 0.645; O 1.808 0.429 -0.982; O 1.240 -1.094 1.075; O 0.242 -1.576 -1.334; O -1.865 -0.777 -0.186; O -0.661 1.069 -1.580; H -1.458 -0.603 2.116; H -0.303 0.417 2.618; H 0.719 2.529 -0.075; H 1.215 1.970 1.350; H 2.583 0.698 -0.419; H 2.150 -0.285 -1.579; H 0.853 -1.781 1.716; H 2.118 -1.455 0.720; H -0.440 -1.628 -2.040; H 0.284 -2.496 -0.900; H -2.093 -1.178 -1.074; H -2.648 -0.205 0.080; H -1.615 1.106 -1.917; H -0.179 1.895 -1.836; O -3.119 1.054 -2.430; H -3.636 1.058 -1.594; H -3.426 1.812 -2.951; O 3.543 -1.933 0.219; H 3.493 -1.972 -0.766; H 3.864 -2.796 0.523; O 2.435 2.016 2.390; H 2.766 2.899 2.615; H 3.137 1.577 1.847; O 0.172 -2.993 2.454; H 0.585 -3.350 3.254; H -0.743 -2.717 2.699; O 3.073 -1.500 -2.440; H 3.791 -1.236 -3.037; H 2.525 -2.119 -2.949; O -2.313 -1.880 2.758; H -3.016 -2.239 2.193; H -2.726 -1.723 3.623; O 0.787 3.322 -1.619; H 0.382 4.196 -1.736; H 1.649 3.363 -2.063; O -3.971 0.748 0.209; H -3.871 1.511 0.802; H -4.790 0.308 0.488; O -2.170 -1.556 -2.686; H -2.637 -0.736 -2.949; H -2.727 -2.301 -2.961; O 0.277 -3.909 -0.196; H 0.266 -3.746 0.774; H 1.090 -4.410 -0.364; O 0.527 0.769 3.876; H 1.336 1.179 3.490; H 0.829 -0.043 4.313; O 3.986 0.763 0.573; H 4.113 -0.212 0.587; H 4.801 1.143 0.212"}, {"species": "[Ti(H₂O)₆]³⁺", "spin": "doublet", "spins_tried": ["doublet"], "ωB97M-V_⟨S²⟩": 0.751, "coordination_number": 6, "shape": "octahedral", "bonds_to_the_centre": [{"donor": "H₂O", "B3LYP-D4_lengths_Å": [2.049, 2.05, 2.05, 2.051, 2.058, 2.061], "ωB97M-V_bond_orders": [0.42, 0.42, 0.42, 0.42, 0.42, 0.42]}], "ωB97M-V_charges_e": {"Ti": 1.53, "H₂O, on average": 0.25}, "ωB97M-V_spin_on_the_centre": 0.99, "most_positive_proton": {"on": "O", "ωB97M-V_charge_e": 0.458, "B3LYP-D4_bond_length_Å": 0.973}, "ωB97M-V_levels_eV": {"highest filled": -10.042, "lowest empty": -0.329}, "ωB97M-V_dipole_D": 1.3, "ωB97M-V_SMD_solvation_energy_kJ_per_mol": -1933.4, "B3LYP-D4_zero_point_energy_kJ_per_mol": 383.9, "symmetry_number": 24, "searched": {"relaxations by the learned potential": 396, "constitutions ranked by DFT": 10, "forms that DFT began to relax": 12}, "other_forms": [{"form": "[Ti(H₂O)₇]³⁺", "spin": "doublet", "shape": "capped trigonal prismatic", "donors": {"H₂O": 7}, "free_energy_above_it_with_no_outer_waters_kJ_per_mol": {"ωB97M-V": 19.2, "PBE0-D3(BJ)": 24.2, "r²SCAN-D4": 16.5, "LC-ωPBE-D3(BJ)": 26.6}}], "B3LYP-D4_harmonic_wavenumbers_cm⁻¹": "62 88 97 116 126 131 144 170 172 176 178 184 186 194 197 208 215 220 232 245 268 372 385 438 440 445 445 544 564 576 578 602 616 1563 1565 1569 1571 1574 1576 3719 3720 3722 3722 3723 3731 3802 3802 3803 3804 3805 3806", "B3LYP-D4_atoms_Å": "Ti 0.000 0.000 0.000; O -0.757 -0.492 -1.853; O -0.739 -1.682 0.910; O -1.786 0.961 0.305; O 1.676 -1.030 -0.575; O 0.853 1.749 -0.644; O 0.750 0.498 1.850; H 1.791 1.863 -0.875; H 2.382 -0.660 -1.131; H 1.091 1.382 2.069; H -0.208 -0.829 -2.581; H -0.223 -2.478 1.122; H -2.621 0.519 0.536; H 0.478 0.059 2.675; H 1.749 -2.000 -0.600; H -1.580 -1.726 1.397; H -1.550 -0.076 -2.234; H -1.995 1.861 0.002; H 0.442 2.628 -0.596", "forms_compared_with_outer_waters": {"about": "Each is from its own search, and as DFT left it. Their free energies are by ωB97M-V and the learned potential's vibrations, and are unsure by about 10 kJ/mol. ", "forms": [{"form": "[Ti(H₂O)₆]³⁺", "spin": "doublet", "shape": "octahedral", "donors": {"H₂O": 6}, "free_energy_kJ_per_mol": 0}, {"form": "[Ti(H₂O)₇]³⁺", "spin": "doublet", "shape": "capped trigonal prismatic", "donors": {"H₂O": 7}, "free_energy_kJ_per_mol": 13}]}, "its_clusters_with_outer_waters": [{"hydrogen_bonds_given_to_the_outer_waters": 11, "hydrogen_bonds_taken_from_them": 0, "ωB97M-V_charge_on_them_e": 0.97, "B3LYP-D4_bonds_to_the_centre_Å": {"H₂O": [2.027, 2.053, 2.065, 2.067, 2.072, 2.082]}, "ωB97M-V_chemical_potential_less_that_with_no_outer_waters_kJ_per_mol": -77.7}, {"hydrogen_bonds_given_to_the_outer_waters": 12, "hydrogen_bonds_taken_from_them": 2, "ωB97M-V_charge_on_them_e": 0.96, "B3LYP-D4_bonds_to_the_centre_Å": {"H₂O": [2.046, 2.059, 2.069, 2.07, 2.08, 2.103]}, "ωB97M-V_chemical_potential_less_that_with_no_outer_waters_kJ_per_mol": -73.4}], "the_first_cluster's_B3LYP-D4_atoms_Å": "Ti 0.000 0.000 0.000; O -0.858 0.035 -1.897; O -0.739 -1.907 0.295; O -1.744 0.875 0.641; O 1.673 -0.835 -0.876; O 0.781 1.905 -0.235; O 0.746 -0.080 1.882; H 1.702 2.134 0.068; H 2.593 -0.436 -0.781; H 1.115 0.740 2.343; H -0.371 -0.368 -2.633; H -0.119 -2.660 0.149; H -2.637 0.443 0.711; H 0.326 -0.655 2.585; H 1.745 -1.817 -0.835; H -1.415 -2.160 0.982; H -1.825 -0.264 -1.963; H -1.795 1.855 0.744; H 0.182 2.638 0.063; O -0.394 -1.532 3.805; H -0.441 -0.965 4.615; H 0.151 -2.295 4.055; O -0.140 4.054 3.272; H -0.769 3.970 4.007; H 0.261 4.931 3.384; O -1.145 3.491 0.790; H -0.855 3.793 1.685; H -1.571 4.250 0.363; O -0.397 0.126 5.986; H -1.057 0.836 5.916; H -0.584 -0.306 6.835; O 4.035 0.287 -0.610; H 3.850 1.053 -0.015; H 4.673 -0.265 -0.133; O 1.737 2.008 3.104; H 1.078 2.735 3.199; H 1.974 1.731 4.027; O 2.173 1.196 5.657; H 2.821 0.481 5.756; H 1.301 0.781 5.850; O 1.315 -3.522 -0.457; H 1.879 -3.983 0.184; H 1.193 -4.148 -1.189; O 3.169 2.415 0.859; H 3.566 3.297 0.795; H 2.806 2.331 1.778; O -2.479 -2.366 2.263; H -1.843 -2.088 2.968; H -2.745 -3.275 2.474; O -3.934 -0.609 0.767; H -3.568 -1.284 1.387; H -4.776 -0.310 1.143; O -3.361 -0.699 -1.945; H -3.646 -0.760 -1.004; H -3.491 -1.587 -2.312"}], "run_times": ["a search by a learned potential (OrbMol-v2, with a cheap continuum), with single points by B3LYP-D4 in C-PCM water in PySCF, 4 runs (3 to 25 atoms): 18 to 292 s each on 8 vCPUs (AMD EPYC).", "relaxation of the likeliest forms by B3LYP-D4 in C-PCM water, in PySCF, 3 runs (22 to 25 atoms): 645 to 1,148 s each on 8 vCPUs (AMD EPYC, Intel Xeon).", "a search by a learned potential (OrbMol-v2, with a cheap continuum), with single points and forces by B3LYP-D4 in C-PCM water in PySCF, 2 runs (22 to 25 atoms): 231 to 283 s each on 8 vCPUs (AMD EPYC).", "relaxation of the likeliest forms by B3LYP-D4 in C-PCM water, in PySCF (3 atoms): 17 s on 4 vCPUs (AMD EPYC).", "vibrations by B3LYP-D4 in C-PCM water, in PySCF, 2 runs (2 to 3 atoms): 5 to 7 s each on 4 vCPUs (AMD EPYC).", "def2-TZVPD single points in PySCF, in four functionals in SMD water, and in ωB97M-V also in C-PCM and a vacuum, 10 runs (2 to 25 atoms): 5 to 979 s each on 4 vCPUs (AMD EPYC, Intel Xeon).", "vibrations by B3LYP-D4 in C-PCM water, in PySCF, 4 runs (19 to 25 atoms): 413 to 704 s each on 16 vCPUs (AMD EPYC, Intel Xeon).", "a search of outer waters by a learned potential (OrbMol-v2, with a cheap continuum), 8 runs (55 to 61 atoms): 697 to 1,866 s each on 32 vCPUs (AMD EPYC, Intel Xeon).", "relaxation with outer waters by B3LYP-D4 in C-PCM water, in PySCF, 16 runs (55 to 61 atoms): 772 to 2,531 s each on 16 vCPUs (AMD EPYC, Intel Xeon).", "a search of outer waters by a learned potential (OrbMol-v2, with a cheap continuum), with a closed-shell stand-in for the centre, 8 runs (55 to 61 atoms): 1,079 to 2,207 s each on 32 vCPUs (AMD EPYC, Intel Xeon).", "def2-TZVPD single points in PySCF, in three functionals in SMD water, 6 runs (58 to 61 atoms): 938 to 1,176 s each on 32 vCPUs (AMD EPYC, Intel Xeon).", "vibrations with outer waters by B3LYP-D4 in C-PCM water, in PySCF, 10 runs (55 to 58 atoms): 1,719 to 2,711 s each on 32 vCPUs (AMD EPYC, Intel Xeon).", "def2-TZVPD single points in PySCF, in three functionals in SMD water, 2 runs (55 atoms): 1,818 to 2,302 s each on 16 vCPUs (AMD EPYC, Intel Xeon).", "relaxation by B3LYP-D4 in C-PCM water, in PySCF (2 atoms): 17 s on 4 vCPUs (AMD EPYC)."]}